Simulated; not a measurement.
{"fragment": "Al(CH2CHCH2)(C2H5)", "formula": "AlC5H10", "face": "NiAl(100)", "about": "Part of a network of reactions for the thermal atomic layer deposition of NiAl on itself. The slab was cut from the crystal at rev-vdW-DF2's lattice (a = 2.881 Å), and is 8.6 Å thick, with its lowest 57% of atoms held and Al outermost. In rev-vdW-DF2 its surface energy is 26% above that of the lowest face that was tried, (110), at chemical potentials midway between those of the film's equilibria with its two neighbouring solids. In rev-vdW-DF2's tests of this slab with Cl, CO and an adatom, a finer k-mesh than the energies' moved an energy of adsorption by up to 0.02 eV (1.4%), a wider cell (where the site was the same) by 0.007 eV (0.4%), and more held layers by 0.03 eV (1.9%), where the percentages are of those energies' mean size.", "method": "Plane-wave PAW DFT. rev-vdW-DF2 made the structures and vibrations, from starts that learned potentials proposed, and r²SCAN+rVV10, optB88-vdW and RPBE are single points on those structures. optB88-vdW is close kin to rev-vdW-DF2, so their agreement shows little, and RPBE has no dispersion, so it binds large fragments too weakly. A star marks what is adsorbed. Each fragment is alone in its cell on a clean face, where a film that grows is crowded and rough. Energies are electronic, with no zero-point energy unless they say so. The slab is Al48Ni36, with its lowest 48 atoms held, in a cell of 1.00 nm² by 27.5 Å, with a dipole correction. Its k-mesh is 2×2 shifted for structures and 3×3 shifted for energies, which are extrapolated from a Gaussian smearing of 0.2 eV. Each energy had a search for lower electronic states. rev-vdW-DF2's also tested for a magnet, and the other methods have spin only where it found one. Free molecules and solids were relaxed in rev-vdW-DF2 too, in cells and meshes of their own, and each method has one cutoff for them and the slab. Atoms count as bonded within 1.22 times the sum of their covalent radii plus 0.1 Å, and hollows of different stacking aren't told apart. Wavenumbers are with the slab held still, so by the reduced mass the stretch of a bond to one of its atoms is too low, by up to about half where that atom is much the lighter.", "search": "The learned potential PET-MAD relaxed 112 starts, which were made by docking it at random sites. It then tried 96 changes to the lowest. Another learned potential relaxed 144 more starts. DFT relaxed 5 of the proposed structures.", "known_errors": ["Against 9 binding energies of H, O and small molecules on Ru, Rh and Ir, derived from measurements, the mean absolute error was 0.33 eV (29% of the mean size) in rev-vdW-DF2, 0.49 (43%) in r²SCAN+rVV10, 0.33 (29%) in optB88-vdW and 0.29 (25%) in RPBE. In rev-vdW-DF2, all of them were too strong. RPBE's error is mostly that of NH₃ and two alkanes, which it binds too weakly or not at all. In rev-vdW-DF2, 7 differences between them of over 0.2 eV (0.61 on average) were 25% off, and 100% had the right sign. So rev-vdW-DF2 missed our pass mark (0.2 eV and 25%, with differences under 50% off and 85% right in sign). Trends between faces are barely tested. No measured case had a halogen, a precursor or a large ligand, or was on Mo or a compound.", "In all 26 whole reactions that were checked against tabulated enthalpies (of metal halides, carbonyls and RuO₄), all four methods put the way from the gaseous precursor to the film too far uphill, by a mean 1.6 to 1.9 eV a molecule (47% to 57% of the mean size). Their spread doesn't show this error, and how it's shared among the steps is unknown.", "A random 75 early fragments were searched again, about three times as hard and from another seed. In rev-vdW-DF2 that found a state over 0.1 eV lower (3% of a mean formation energy) in 6 of them, by at most 0.8 eV. The larger ones among them had had about 50 to 65 starts on PET-MAD, where later ones have 112."], "first_starts_that_became_something_else_on_PET-MAD": {"Al(C2H5)* + CH2CHCH2*": 22, "Al(CH2CHCH2)* + C2H5*": 2}, "formation_energy_eV": {"reaction": "Al(solid) + 5 CH4(g) → Al(CH2CHCH2)(C2H5)* + 5 H2(g)", "rev-vdW-DF2": 2.25, "r²SCAN+rVV10": 2.61, "optB88-vdW": 2.04, "RPBE": 3.72, "range": "1.68 eV, 63% of their mean size (0.57 eV without RPBE)", "signs": "agree"}, "in_rev-vdW-DF2": {"bonded": "Al to 4 Al; C to 1 Al (×3)", "bonds_to_the_slab_Å": {"Al1–Al(s)": [2.72, 2.73, 2.74, 2.76], "C9–Al(s)": [2.03], "C12–Al(s)": [2.04], "C14–Al(s)": [2.13]}, "own_bonds_Å": {"Al1–C2": 1.99, "C2–C5": 1.53, "C9–C12": 1.55, "Al1–C14": 2.44, "C12–C14": 1.55}, "bader_charge_e": -1.73, "bader_charges_e": {"Al1": 1.05, "C2": -0.64, "C5": 0.03, "C9": -0.64, "C12": -0.57, "C14": -0.79}, "work_function_eV": {"clean": 4.22, "with_it": 4.18}, "largest_move_of_a_slab_atom_Å": 0.21, "poses_and_their_eV_above_it_on_the_structures_mesh": [["Al to 4 Al; C to 1 Al (×3)", 0.0], ["Al to 2 Al; C to 1 Al (×2)", 0.27], ["Al to 2 Al; C to 1 Al (×2)", 0.31], ["Al to 3 Al; C to 1 Al (×3)", 0.38]], "structure_Å": "Al1 0.00 0.00 1.91; C2 -0.01 -0.51 3.83; H3 -0.82 0.04 4.34; H4 0.94 -0.17 4.30; C5 -0.18 -2.02 4.01; H6 0.63 -2.59 3.51; H7 -1.13 -2.38 3.58; H8 -0.17 -2.32 5.07; C9 2.64 2.97 2.01; H10 2.70 2.05 2.63; H11 3.27 3.73 2.51; C12 1.19 3.51 1.91; H13 1.01 4.26 2.70; C14 0.08 2.44 2.06; H15 -0.89 2.92 2.29; H16 0.29 1.85 2.98; Al(s) -1.99 -0.39 0.10; Al(s) -0.41 1.96 0.04; Al(s) 1.90 0.30 -0.03; Al(s) 0.34 -1.94 -0.02; Al(s) 3.41 2.72 0.15; Al(s) 1.07 4.38 0.07"}, "doubts": ["Some of these results are doubtful; see the notes after them."], "notes_on_the_results": {"doubts": ["In DFT 1 of its 5 starts didn't stay whole, and the lowest of those became Al(C2H5)* + CH2CHCH2*, so this minimum may be a high and short-lived one, whose energy is no guide to how strongly the face binds it."]}, "run_times": ["a search for a fragment's poses with the learned potential PET-MAD (100 atoms): 992 s on 16 vCPUs (Intel Xeon).", "relaxations with a learned potential, and not DFT (100 atoms): 36 s on one shared H100.", "rev-vdW-DF2 relaxation of a slab, 6 runs (84 to 100 atoms): 53 to 369 s each on 16 vCPUs (AMD EPYC, Intel Xeon).", "rev-vdW-DF2 single point on a slab, with a search for lower electronic states, 3 runs (84 to 100 atoms): 37 to 378 s each on 16 vCPUs (AMD EPYC, Intel Xeon).", "r²SCAN+rVV10 single point on a slab, with a search for lower electronic states, 2 runs (84 to 100 atoms): 130 to 720 s each on 16 vCPUs (AMD EPYC, Intel Xeon).", "optB88-vdW single point on a slab, with a search for lower electronic states, 2 runs (84 to 100 atoms): 47 to 73 s each on 16 vCPUs (AMD EPYC, Intel Xeon).", "RPBE single point on a slab, with a search for lower electronic states, 2 runs (84 to 100 atoms): 44 to 74 s each on 16 vCPUs (Intel Xeon).", "rev-vdW-DF2 force constants of an adsorbate by finite differences in the DFT code, 3 runs (100 atoms): 384 to 475 s each on 16 vCPUs (AMD EPYC)."]}